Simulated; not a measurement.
{"material": "amorphous C₅₄Si₄₆ at 2.310 g/cm³", "nominal_atomic_percent": {"C": 54.0, "Si": 46.0}, "how_its_cells_were_made": "Learned potentials (NEPs) cooled 6 melts of about 100 atoms (starting temperature 3300 to 3600 K) at 7.2 to 7.8 K/ps, at the stated density. Of several coolings of each, the amorphous one of lowest energy was annealed by the learned potential PET-MAD. The amorphous ones were 6 from the NEP fitted to PBEsol. VASP, in r²SCAN+rVV10 without spin, then relaxed each glass's atoms at 0 K. Springs hindered gas molecules from forming while it was hot. The density is an input. So fast a quench leaves far more dangling bonds than a real film has, and the composition may really crystallise or unmix.", "cell": "Number 1 of 6. One cell's values scatter about the glass's.", "atoms_in_the_cell": {"C": 54, "Si": 46}, "structure": {"method": "A learned potential's quench, last relaxed in r²SCAN+rVV10 by our DFT code.", "cubic_cell_side_angstrom": 11.173, "positions_angstrom": {"C": [[0.29, 2.96, 9.67], [4.67, 7.28, 0.35], [10.75, 2.3, 3.69], [8.11, 11.02, 2.76], [4.18, 10.12, 10.25], [6.88, 9.21, 10.41], [4.62, 10.41, 2.63], [3.99, 1.58, 0.75], [8.42, 3.06, 8.97], [6.95, 0.26, 8.58], [4.66, 9.25, 7.51], [8.22, 6.34, 10.51], [8.31, 9.27, 10.0], [1.52, 0.62, 0.26], [5.24, 3.76, 6.3], [7.78, 5.86, 5.42], [1.98, 10.68, 7.81], [5.27, 2.04, 3.38], [0.34, 10.99, 5.73], [8.39, 7.76, 1.89], [4.57, 6.51, 6.27], [2.73, 4.13, 7.52], [8.51, 6.39, 9.18], [8.87, 1.41, 5.49], [7.99, 6.31, 2.28], [8.53, 4.71, 6.28], [0.58, 8.59, 3.78], [1.13, 3.47, 1.6], [10.94, 5.41, 7.75], [10.34, 0.45, 8.9], [9.39, 3.67, 0.9], [2.58, 3.81, 4.2], [8.02, 0.93, 0.29], [4.82, 6.13, 7.92], [6.44, 0.87, 0.31], [10.48, 8.65, 7.82], [6.43, 8.23, 4.02], [2.07, 7.39, 7.16], [6.25, 10.86, 5.36], [5.35, 2.91, 9.19], [5.28, 7.08, 1.4], [8.42, 0.83, 1.84], [8.86, 9.3, 4.79], [10.79, 5.28, 4.22], [10.99, 2.88, 6.79], [5.33, 5.18, 3.54], [7.97, 3.57, 3.63], [6.62, 3.65, 0.81], [7.25, 8.43, 7.3], [3.42, 9.99, 2.12], [2.5, 6.79, 3.4], [3.34, 9.42, 4.97], [6.27, 2.58, 6.31], [3.42, 1.38, 5.46]], "Si": [[5.37, 2.52, 10.97], [2.25, 1.99, 1.38], [5.19, 8.51, 10.36], [8.91, 4.85, 8.17], [8.05, 11.1, 4.72], [5.38, 1.34, 5.22], [7.92, 3.01, 5.48], [3.55, 8.22, 6.34], [7.98, 5.08, 0.78], [0.12, 10.39, 7.65], [11.12, 3.57, 0.27], [0.38, 7.23, 7.65], [10.08, 2.3, 8.45], [5.18, 9.67, 4.3], [3.43, 10.06, 8.57], [7.66, 7.88, 5.52], [10.43, 4.62, 6.08], [8.7, 5.34, 3.79], [5.76, 5.36, 5.4], [0.93, 3.87, 8.04], [9.19, 2.53, 2.57], [3.32, 3.26, 5.93], [6.26, 3.58, 2.8], [0.63, 1.11, 10.01], [2.35, 10.98, 5.94], [5.31, 0.85, 1.89], [5.65, 7.76, 8.12], [6.35, 10.16, 7.16], [0.72, 3.79, 3.44], [3.17, 10.98, 0.44], [7.99, 9.08, 3.08], [3.46, 5.33, 3.62], [3.3, 2.1, 3.63], [8.24, 8.01, 0.16], [5.95, 10.9, 10.12], [4.69, 4.16, 8.09], [3.07, 5.94, 7.27], [8.78, 8.2, 8.42], [2.44, 8.72, 3.45], [6.72, 2.17, 8.21], [0.73, 6.81, 3.85], [8.64, 11.12, 9.71], [10.7, 1.51, 5.44], [6.21, 6.71, 2.92], [8.15, 2.78, 10.99], [10.7, 9.57, 4.8]]}}, "density": {"method": "It's an input.", "g_per_cm3": 2.31}, "pressure": {"method": "The static pressure at that density, in r²SCAN+rVV10 by our DFT code.", "known_error": "It was within 1.5 GPa of VASP's in 19 films. It depends on the quench, and isn't a prediction of a deposited film's stress.", "caution": "Some of these results are doubtful; see the notes after them.", "gpa": -10.4, "notes_on_the_results": {"caution": ["At this density the quenched network is strongly stretched, so the values below aren't those of a film that is free of stress."]}}, "thermal_conductivity": {"method": "Calculated by the harmonic theory of Allen and Feldman, in r²SCAN+rVV10 without spin, by our plane-wave PAW DFT code. That relaxed the cell's atoms again at its volume, to 0.003 eV/Å, and found its force constants by perturbation theory, at 500 eV and the k-point (¼, ¼, ¼). They were interpolated to 4×4×4 wavevectors. The long-ranged forces of the Born charges are left out in this cell, where the filled and empty levels at that k-point, which may be a defect's, lie within 0.5 eV, and the levels there are smeared by 0.05 eV. A mode's diffusivity sums its couplings to the others by the heat flux, and we gave that sum's delta function a Gaussian's standard deviation of 1.7 meV, which is four spacings of the lower half of the modes. The modes have Bose–Einstein statistics, and the structure is frozen at every temperature. Anharmonicity, the long free paths of sound waves, any electrons' heat and a film's interfaces are left out.", "known_error": "It failed its check, and can read far too low. For 17 films of silicon nitride, silicon and carbon at room temperature, it gave a median 0.7 of the measured value, and 0.4 to 1.0 for eight in ten. It told them apart no better than one constant does. Hydrogenated silicon came out at a third of the measured value, and a bulk diamond-like carbon at under a tenth. Three carbon films read 0.8 to 1.5 at room temperature, and 0.4 to 0.9 at 100 K.", "cautions": ["Some of these results are doubtful; see the notes after them."], "at_300_k_w_per_m_k": 1.04, "along_x_y_and_z_at_300_k_w_per_m_k": [0.975, 1.18, 0.968], "by_temperature_w_per_m_k": {"100 K": 0.428, "150 K": 0.672, "200 K": 0.843, "250 K": 0.959, "300 K": 1.04, "400 K": 1.14, "500 K": 1.19, "600 K": 1.22}, "notes_on_the_results": {"cautions": ["In this cell, halving or doubling the Gaussian changes the value at 100 K by 18%."]}}, "notes_on_the_results": {"remarks": ["The cells that count have small voids, as 4% of their volume lies over 2.5 Å from any atom."]}, "run_times": ["r²SCAN+rVV10 relaxation, perturbation theory and Allen–Feldman sums in our DFT code (100 atoms): 515 s on 16 vCPUs (AMD EPYC)."]}